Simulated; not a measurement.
{"guest": "Ag", "face": "ε-TaN(10-11)", "about": "Ag in place of Ta, from the face inwards. That bears on whether it gathers at the face of a growing film of TaN, or is buried in it. The face was cut from the crystal with a = 5.21, c = 2.91 Å, with N outermost.", "method": "Plane-wave PAW DFT in VASP 6.6.1, with its usual datasets at 450 eV. rev-vdW-DF2 made the structures, from the proposals of the learned potential PET-MAD. RPBE, BEEF-vdW and r²SCAN+rVV10 are single points on those, with all lengths scaled to each one's own lattice. The face is an ideal one, in a small cell with no other defect, and energies are electronic unless they say otherwise. The slab is Ta45N45, 11.6 Å thick with its lowest 33 atoms held, in a cell of 0.84 nm² by 25.2 Å. Its k-mesh is 2×2 shifted for structures and 4×4 shifted for energies, which are extrapolated from a Gaussian smearing of 0.2 eV, and have a dipole correction. The slab's runs have no spin, and each state was tested for a magnet from one start in rev-vdW-DF2. Against rev-vdW-DF2's, lengths are +0.8% in RPBE, +0.4% in BEEF-vdW, -0.2% in r²SCAN+rVV10. The guest is counted from solid Ag, and the atom that it replaces from solid Ta, which needn't be in equilibrium with this compound.", "search": "One Ta atom was replaced in each of 4 of its planes, which belong to 2 unlike sublattices. Energies are compared within each. At each site, PET-MAD relaxed 32 starts up to 1.5 Å off the site, and DFT the lowest one or two that stayed within 2.4 Å of it and left the other atoms on theirs. Any structure in which whole planes of the film had slid was set aside, even if lower, since these values are for the unfaulted film. The guest may be lower between the atoms, on top of the face, or where a neighbour has filled the site, none of which is sought here, and nor is any barrier.", "known_errors": ["Our check against measurements, mostly quoted ones, had only lone atoms in pure metals, with no halogen and only two on a lattice site. It added the interstitials' zero-point energies. For the deepest H's energy against the enthalpy of solution in the bulk, in 14 cases (H), rev-vdW-DF2 was off by a mean 0.11 eV (24% of their mean size), and by 21% in the changes between them, which met our mark. The first figure is 42% in RPBE, 52% in BEEF-vdW and 23% in r²SCAN+rVV10. For the face's state against the deepest, beside the enthalpy of segregation, in 15 cases (C, S, Si and H), rev-vdW-DF2 was off by a mean 0.29 eV (23% of their mean size), and by 56% in the changes between them, which missed our mark. The first figure is 25% in RPBE, 25% in BEEF-vdW and 30% in r²SCAN+rVV10. Those on a lattice site were off by 0.70 eV (50%) and 0.75 eV (79%), against measurements that we had marked beforehand as weak.", "In random samples, the differences between a case's states and tops moved by a mean 0.01 eV (1% of their mean size) and at most 0.10 eV, in 174 cases, with two more k-points each way in rev-vdW-DF2. Lone atoms' formation energies then moved by a mean 0.01 eV (1% of their mean size) and at most 0.14 eV, in 171 cases. The Bader charges' grid wasn't tested.", "Our DFT code, a second code with its own datasets, differed on the energies between states and tops by a mean 0.02 eV (1% of their mean size) and at most 0.14 eV, in 122 cases, and in r²SCAN+rVV10 by a mean 0.02 eV (1% of their mean size) and at most 0.15 eV, in 122 cases. It didn't repeat the formation energies.", "On lattice sites, a larger slab moved those differences in rev-vdW-DF2 by a mean 0.11 eV (13% of their mean size) and at most 0.53 eV, in 18 cases, and the formation energies by a mean 0.09 eV (5% of their mean size) and at most 0.59 eV, in 20 cases.", "Between the atoms, a larger slab moved those differences in rev-vdW-DF2 by a mean 0.08 eV (4% of their mean size) and at most 0.37 eV, in 9 cases, and the formation energies by a mean 0.05 eV (4% of their mean size) and at most 0.20 eV, in 9 cases.", "With three times the starts, on the same potential, 1 of 119 states and 1 of 15 tops were new or over 0.05 eV lower."], "sites": [{"site_under_the_outermost_atoms_Å": 0.6, "sublattice": "A", "the_guest_lies": "beside or over the vacancy, rather than in it", "formation_energy_eV": {"rev-vdW-DF2": 2.28, "RPBE": 1.96, "BEEF-vdW": 1.95, "r²SCAN+rVV10": 2.41, "range": "0.46 eV, 21% of their mean size", "signs": "agree"}, "in_rev-vdW-DF2": {"move_off_the_site_Å": 1.01, "height_over_the_clean_face's_outermost_atoms_Å": 0.22, "nearest_neighbours_Å": {"N": [2.14, 2.2], "Ta": [2.89, 3.05]}, "bader_charge_e": 0.35, "largest_move_of_a_film_atom_Å": 0.19, "it_and_its_neighbours_Å": "Ag 0.00 0.00 0.22; N 0.86 1.95 0.03; N -1.17 -1.52 -0.85; Ta -0.67 2.42 -1.22; Ta -2.80 -0.44 -0.89"}}, {"site_under_the_outermost_atoms_Å": 0.9, "sublattice": "B", "the_guest_lies": "in the site", "formation_energy_eV": {"rev-vdW-DF2": 2.69, "RPBE": 2.4, "BEEF-vdW": 2.42, "r²SCAN+rVV10": 2.84, "range": "0.44 eV, 17% of their mean size", "signs": "agree"}, "energy_over_that_at_3.3_Å_eV": {"rev-vdW-DF2": -2.03, "RPBE": -2.21, "BEEF-vdW": -2.29, "r²SCAN+rVV10": -2.16, "range": "0.26 eV, 12% of their mean size", "signs": "agree"}, "in_rev-vdW-DF2": {"move_off_the_site_Å": 0.2, "height_over_the_clean_face's_outermost_atoms_Å": -0.86, "nearest_neighbours_Å": {"N": [2.32, 2.33], "Ta": [2.82, 3.01, 3.04]}, "bader_charge_e": -0.02, "largest_move_of_a_film_atom_Å": 1.24, "it_and_its_neighbours_Å": "Ag 0.00 0.00 -0.86; N 0.15 2.12 -1.79; N 2.10 -0.99 -0.71; Ta -0.78 -1.06 -3.36; Ta 1.10 -2.79 -1.17; Ta -1.87 -2.38 -0.53"}}, {"site_under_the_outermost_atoms_Å": 3.3, "sublattice": "B", "the_guest_lies": "in the site", "formation_energy_eV": {"rev-vdW-DF2": 4.72, "RPBE": 4.61, "BEEF-vdW": 4.7, "r²SCAN+rVV10": 5.0, "range": "0.39 eV, 8% of their mean size", "signs": "agree"}, "in_rev-vdW-DF2": {"move_off_the_site_Å": 0.12, "height_over_the_clean_face's_outermost_atoms_Å": -3.21, "nearest_neighbours_Å": {"N": [2.17, 2.18, 2.21], "Ta": [2.87, 3.06]}, "bader_charge_e": 0.17, "largest_move_of_a_film_atom_Å": 0.17, "it_and_its_neighbours_Å": "Ag 0.00 0.00 -3.21; N -0.06 1.86 -4.32; N 1.75 -1.30 -3.30; N -1.86 -0.73 -2.26; Ta 0.81 1.23 -0.74; Ta -0.95 -1.36 -5.78"}}, {"site_under_the_outermost_atoms_Å": 3.7, "sublattice": "A", "outcome": "No minimum was found with the guest on that site. DFT's starts ended 2 with one of the film's atoms moved by over 1.5 Å."}], "doubts": ["Some of these results are doubtful; see the notes after them."], "notes_on_the_results": {"doubts": ["The state at 0.6 Å isn't the lowest that was found. A structure with the guest over 2.4 Å from the site lies 0.49 eV lower, in rev-vdW-DF2 on the structures' mesh, and such structures weren't sought for themselves.", "The state at 0.9 Å has one of the film's atoms 1.2 Å off its site, so its energy includes that rearrangement."]}, "run_times": ["rev-vdW-DF2 single points on a crystal at several volumes in VASP, 3 runs (1 to 6 atoms): 347 to 472 s each on 16 vCPUs (AMD EPYC).", "RPBE single points on a crystal at several volumes in VASP, 3 runs (1 to 6 atoms): 25 to 100 s each on 16 vCPUs (AMD EPYC).", "BEEF-vdW single points on a crystal at several volumes in VASP, 3 runs (1 to 6 atoms): 386 to 478 s each on 16 vCPUs (AMD EPYC).", "r²SCAN+rVV10 single points on a crystal at several volumes in VASP, 3 runs (1 to 6 atoms): 97 to 345 s each on 16 vCPUs (AMD EPYC, Intel Xeon).", "a search with the learned potential PET-MAD, 5 runs (90 atoms): 81 to 129 s each on 16 vCPUs (AMD EPYC).", "rev-vdW-DF2 relaxation of a slab in VASP, with the learned potential PET-MAD choosing the steps, 10 runs (90 atoms): 694 to 2,380 s each on 16 vCPUs (AMD EPYC, Intel Xeon).", "rev-vdW-DF2 single point on a slab in VASP, with Bader's charges by critic2, 5 runs (90 atoms): 1,118 to 2,015 s each on 16 vCPUs (AMD EPYC, Intel Xeon).", "RPBE, BEEF-vdW and r²SCAN+rVV10 single points on a slab in VASP, 4 runs (90 atoms): 3,680 to 4,829 s each on 16 vCPUs (AMD EPYC, Intel Xeon).", "rev-vdW-DF2 test for spin in VASP, 4 runs (90 atoms): 978 to 1,402 s each on 16 vCPUs (AMD EPYC, Intel Xeon)."]}